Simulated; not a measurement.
{"formula": "Y2MgZn", "space_group": "P4/mmm", "property": "magnetic moments under pressure", "method": {"name": "r²SCAN, from cells of slightly less and more volume with the shape and atoms relaxed, at 0 K", "program": "dft", "known_error": "In our tests of r²SCAN on three strongly magnetic metals, the net moment's fall with pressure was within 12% of the measured one in two of them, but three times too small in YFe₂, and in 29 crystals whose d ln m/d ln V was 1 or more, another meta-GGA found no magnetic order in half, and typically differed by a factor of two in the rest."}, "caution": "Some of these results are doubtful; see the notes after them.", "values": {"log_moment_slope_with_log_volume": null, "hydrostatic_bulk_modulus_GPa": 50.6}, "structure": {"cell": {"a": 3.616, "c": 7.698}, "sites": [["Y", "2g", 0, 0, 0.2761], ["Mg", "1c", 0.5, 0.5, 0], ["Zn", "1d", 0.5, 0.5, 0.5]], "relaxed_in": "r²SCAN", "starting_structure": "a calculated one from the Alexandria database"}, "ground_state": {"method": "r²SCAN", "program": "dft", "energy_above_hull_meV_per_atom": 5, "magnetic_order": "ferromagnetic", "kind_of_order_is_decided_in_this_method": false}, "notes_on_the_results": {"notes": ["With 2% less and more volume (steps of 0.02 in ln V), and the shape and atoms relaxed, in the same magnetic order, the pressure changes by +1.05 and −0.98 GPa, which is a bulk modulus of 50.6 GPa. Each 1% of volume changes a by 0.24% and c by 0.51%.", "The integral of the spin density's size, which is 0.07 μB per atom, changes by +21.02% when squeezed and by −7.74% when stretched. Those make no single slope, as where the spin state changes. The squeezed side alone gives a d ln m/d ln V of −10.51 and the stretched side −3.87, and neither counts as a result.", "The remaining notes are on the crystal's structure and ground state.", "The magnetic order is undecided, since a rougher run with opposed spins, which are slight within the atomic spheres, ended near or below parallel spins and wasn't followed up. DFT often gives a metal weak moments that the real one lacks, so this one's may not be real."]}, "run_times": {"this_property": ["r²SCAN relaxation in a fixed cell, 8 runs (4 atoms, 1,944 k-points, spin-polarised): from 17 s (1 step) to 38 s (3 steps) on 16 vCPUs (AMD EPYC), summing to 3.3 min."]}}